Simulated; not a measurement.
{"formula": "UNbB4", "space_group": "P6/mmm", "property": "electric field gradients and quadrupole couplings", "method": {"name": "r²SCAN", "program": "dft", "known_error": "In our tests on 74 crystals, none a known magnet or with a U, 83 quadrupole couplings lay typically 10% from the measured ones, but small ones can be far off, and in four salts with nearly degenerate d orbitals Fe's Mössbauer splittings were mostly 1.6 to 3 times too large."}, "notes": ["The gradients are for atoms at rest. Vzz is the tensor's principal value of largest size. A coupling is the size of eQVzz/h, for the isotope's tabulated quadrupole moment Q (Stone, IAEA, INDC(NDS)-0833, 2021).", "Spin–orbit coupling is left out, which can move the gradients at and beside U. In our tests it moved some heavy elements' by next to nothing, and Bi's in Bi₂Se₃ by over half.", "The gradients are those of the magnetic state, whose order, uneven filling of the orbitals or slight distortion can give a site a gradient or an asymmetry that the structure's symmetry forbids. Where it makes a site's atoms differ, the largest is given. An NQR line leaves out the hyperfine field of that order, which would split it.", "The remaining notes are on the crystal's structure and ground state.", "A partly filled 5f shell has several states in r²SCAN, and a calculation can end in one that is up to 0.1 eV per atom above the lowest, with another gap and another ranking of the magnetic orders. In our tests, r²SCAN's volumes for metals with moments on uranium ran from 4% too small to 7% too large.", "DFT can miss strong correlation in the 5f bands of uranium, so the real states at the Fermi level may be quite different.", "r²SCAN can give a metal moments that are too large, or that the real one lacks, and can choose the wrong order."], "caution": "Some of these results are doubtful; see the notes after them.", "values": {"sites": {"U": {"Vzz_1e21_V_per_m2": null}, "Nb": {"Vzz_1e21_V_per_m2": 1.18, "asymmetry": 0.0, "isotope": "93Nb", "quadrupole_coupling_size_MHz": 9.11, "highest_NQR_line_MHz": 1.52}, "B": {"Vzz_1e21_V_per_m2": 0.14, "asymmetry": 0.0, "Vzz_axis": "along c", "isotope": "11B", "quadrupole_coupling_size_MHz": 0.133, "highest_NQR_line_MHz": 0.067}}}, "structure": {"cell": {"a": 3.088, "c": 7.389}, "sites": [["U", "1a", 0, 0, 0], ["Nb", "1b", 0, 0, 0.5], ["B", "4h", "1/3", "2/3", 0.2727]], "relaxed_in": "r²SCAN", "starting_structure": "a calculated one, made by putting other elements into a structure from the Materials Project or the Crystallography Open Database and relaxing it with the learned potential PET-OMat"}, "ground_state": {"method": "r²SCAN", "program": "dft", "energy_above_hull_meV_per_atom": 0, "magnetic_order": "antiferromagnetic", "kind_of_order_is_decided_in_this_method": false}, "notes_on_the_results": {"notes": ["In 10²¹ V/m², Vzz comes out as −51.4 (asymmetry 0.00) at U. That isn't given as a value, since the f shell may be partly filled, and this calculation can't be relied on for which of its orbitals are filled.", "By Löwdin's projections, B's p orbital along the axis of Vzz holds 0.85 electrons, and the two across it 0.82 each on average. These counts move charge from anions to cations, so they compare only between sites with like neighbours, and to about 0.03 electron. In our tests an imbalance of under 0.2 electron followed the gradient poorly.", "At Nb, a coarser mesh of k-points may change the gradient by up to a quarter, or by 0.04 × 10²¹ V/m² where it is small.", "The remaining notes are on the crystal's structure and ground state.", "The ground state's moments on uranium are the spins alone, without the orbital moments that spin–orbit coupling brings. The real moments on uranium, and their order, may be quite different, and in many such metals they vanish.", "The magnetic order is undecided, since the lowest states are too close to rank with confidence."]}, "run_times": {"this_property": ["r²SCAN single point with electric field gradients, 2 runs (12 atoms, spin-polarised): 24 s (1,024 k-points) and 26 s (2,205 k-points) on 16 vCPUs (Intel Xeon).", "r²SCAN single point (12 atoms, 1,024 k-points, spin-polarised): 16 s on 16 vCPUs (Intel Xeon).", "Together these used 18 vCPU-minutes."]}}